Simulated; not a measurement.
{"material": "amorphous TeO₂", "defect": "As in place of Te", "method": "These results are calculated by density functional theory, in the hybrid HSE06 unless a key names another functional. The film is modelled by 6 periodic cells, with no surface, which were chosen from 8 for a low energy and a wide gap. First the learned potential PET-MAD-S 1.6 quenched them from the melt at about 50 K/ps, with springs to keep hot anions from pairing. r²SCAN then aged each by keeping whichever of over 100 local disturbances lowered it, and r²SCAN+rVV10 relaxed it to zero stress. Plain r²SCAN then relaxed its atoms once more. Each site is a random Te atom of a cell. The film only relaxes about the defect, and isn't melted or annealed with it, so an impurity that was there during growth may be bonded otherwise. Our plane-wave PAW DFT code relaxed each charge at fixed volume and spin, first in r²SCAN (500 eV) from distorted starts and from the neighbouring charges' structures, and then in HSE06 (450 eV) from the best of those, at Γ. Spin–orbit coupling and zero-point motion are left out. Charged cells have Kumagai and Oba's correction, and vertical levels that of Gake et al., both in our own code, with the film's dielectric constants from perturbation theory in r²SCAN, at Γ in one to three of its cells.", "known_error": "In our tests, mostly on vacancies, H and main-group guests in oxides and nitrides, a site's thermodynamic level in HSE06 moved by 0.05 eV in VASP at the same structures (root mean square), by 0.2 in a cell four times as large, and by 0.2 with 60% more starts, which moved a mean of six sites by 0.1. Most hardly moved, and a few by 1 eV or more. Those starts moved HSE06's vertical levels by 0.4 eV, and formation energies in both HSE06 and r²SCAN by 0.2, apart from two sites in Si₃N₄. Where we compared them, HSE06's gaps of such cells lay from about 1.5 eV under measured ones (SiO₂ and AlN) to about 1 over (Nb₂O₅), so whether a level near an edge is in a real film's gap isn't settled.", "check_against_measurements": "In HSE06, eleven vertical levels in amorphous oxides were 0.9 eV from measured absorption, photoemission and detrapping energies (root mean square), which misses our bar of 0.6, though an absorption also has the attraction that these leave out. The error in a change was 1.2 eV, against 2.1 for predicting none. HSE06's thermodynamic levels in two silicate glasses failed against redox potentials in melts: under 80% of pairs were in order, and changes were worse than predicting none. A melt compensates each charge and these cells don't, and the errors follow the defect's charge, by about 1 eV for each unit.", "definitions": "A level is the Fermi level at which two relaxed charges are equal in energy, whatever barrier lies between them. A vertical level keeps the atoms of its first charge, and has no attraction between electron and hole. Each method's edges are its own highest filled and lowest empty levels of the same cell with nothing added. They can be tail states, and they and the film's own traps can lie on the miscoordinated atoms that a fast quench leaves. U is the level at which a charge gains an electron less that at which it loses one. It is given only at sites where every carrier is on or beside the defect, and the spin on the As changes in both steps with no bond between anions made or broken, so its mean needn't be the difference of the mean levels. A carrier counts as spread if under about half of it lies in a sphere of 15 atoms' volume. So small a cell can't hold a shallow, hydrogen-like state. A state with no unpaired electron is spin-restricted. Each method has its own state of each charge, which is the lowest that it found, except that one with a spread carrier has to be 0.7 eV lower to count, and one with a carrier trapped elsewhere 0.5 eV. Charges that weren't tried can be lower, as the film itself can trap further carriers. A bond is any contact within 0.45 Å of the covalent radii's sum that no third atom bridges at over 80°. Formation energies have the Fermi level at the method's own valence edge, and exchange atoms with black As and trigonal Te. They leave out what the glass itself gained, where undoing the defect shows a gain. If the As held all the change, its formal valence would be the charge plus 4. An atom's spin or share is that in its Voronoi cell.", "charges_tried": ["+1", "0", "−1"], "site": "5 of 6", "place_angstrom": [10.74, 3.15, 3.32], "bonds_of_the_Te_that_was_there_in_r2scan": "O at 1.90, O at 1.90, O at 2.06, O at 2.16 Å", "the_host_cells_atoms_by_number_of_bonds_in_r2scan": {"O": {"1": 1, "2": 65, "3": 2}, "Te": {"3": 4, "4": 25, "5": 5}}, "structure_before_relaxing_made_from_the_r2scan_host": {"lattice_angstrom": [[12.574, 0.032, -0.291], [0.032, 11.665, -0.038], [-0.258, -0.028, 11.181]], "positions_angstrom": {"O1": [0.52, 10.68, 10.92], "O2": [9.91, 9.44, 11.04], "O3": [12.0, 6.35, 7.0], "O4": [8.89, 9.52, 8.34], "O5": [4.93, 3.18, 3.25], "O6": [6.46, -0.12, 7.55], "O7": [4.6, 9.56, 8.52], "O8": [0.68, 1.21, 1.85], "O9": [9.01, 0.64, 2.84], "O10": [11.09, 11.69, 1.12], "O11": [9.61, 11.72, 9.86], "O12": [6.36, 7.55, 6.19], "O13": [-0.22, 10.76, 5.29], "O14": [4.66, 12.08, 9.46], "O15": [1.42, 6.63, 9.07], "O16": [10.98, 7.54, 3.97], "O17": [11.36, 1.47, 5.53], "O18": [5.61, 6.87, 1.09], "O19": [7.03, 4.69, 2.58], "O20": [1.68, 0.6, 4.21], "O21": [7.21, 0.38, 4.92], "O22": [8.12, 9.42, 5.86], "O23": [4.59, 0.65, 3.87], "O24": [3.28, 0.11, 6.55], "O25": [2.53, 8.53, 4.22], "O26": [6.28, 4.88, 5.24], "O27": [0.02, 3.37, 7.54], "O28": [4.79, 9.3, 2.68], "O29": [5.61, 9.98, 0.07], "O30": [5.69, 5.47, 7.79], "O31": [7.09, 2.93, 7.93], "O32": [1.32, 0.84, 9.11], "O33": [3.72, 7.37, 7.41], "O34": [8.34, 7.42, 3.87], "O35": [7.58, 5.13, 9.59], "O36": [7.89, 8.66, 1.48], "O37": [6.65, 11.11, 2.4], "O38": [5.49, 1.29, 0.87], "O39": [0.52, 7.61, 2.52], "O40": [2.51, 8.98, 1.06], "O41": [3.1, 2.18, 10.62], "O42": [5.11, 4.01, 11.7], "O43": [0.84, 6.34, 4.96], "O44": [9.68, 4.63, 2.77], "O45": [0.65, 10.22, 2.67], "O46": [10.0, 9.7, 2.61], "O47": [5.34, 10.16, 5.55], "O48": [10.81, 9.16, 6.41], "O49": [1.93, 9.74, 8.71], "O50": [10.05, 4.81, 7.82], "O51": [2.04, 5.76, 11.63], "O52": [7.14, 1.06, 10.08], "O53": [2.51, 4.11, 2.59], "O54": [10.71, 2.78, 1.19], "O55": [10.77, 4.08, 5.16], "O56": [1.33, 8.16, 6.81], "O57": [4.98, 7.26, 4.18], "O58": [8.3, 6.22, 0.66], "O59": [10.3, 7.45, 8.75], "O60": [10.53, 5.27, -0.52], "O61": [3.19, 4.52, 9.29], "O62": [9.31, 2.81, 9.74], "O63": [8.18, 2.91, 4.42], "O64": [10.93, 11.56, 7.61], "O65": [2.87, 2.57, 7.71], "O66": [3.0, 2.61, 5.1], "O67": [12.52, 3.76, 3.04], "O68": [0.62, 3.38, 0.46], "Te69": [6.67, 8.85, 4.73], "Te70": [9.38, 10.82, 1.13], "Te71": [9.65, 7.74, 2.56], "Te72": [0.66, 9.06, 1.11], "Te73": [5.09, 2.16, 10.44], "Te74": [8.06, 4.77, 4.2], "Te75": [2.0, 1.42, 6.29], "Te76": [3.09, 9.16, 7.18], "Te77": [2.12, -0.57, 10.08], "Te78": [0.92, 4.69, 1.84], "Te79": [2.96, 6.22, 10.08], "Te80": [5.95, 10.69, 9.18], "Te81": [5.45, 0.39, 5.89], "Te82": [9.3, 8.22, 6.93], "Te83": [7.28, 1.23, 3.2], "Te84": [7.06, 7.59, 0.18], "Te85": [10.67, 11.23, 5.78], "Te86": [1.27, 6.26, 6.94], "Te87": [11.96, 1.75, 0.25], "Te88": [10.88, 2.98, 6.72], "Te89": [5.0, 6.13, 6.02], "Te90": [8.67, 4.44, 11.09], "Te91": [3.6, 7.85, 2.86], "Te92": [8.45, 1.45, 8.8], "Te93": [0.02, 11.86, 3.44], "Te94": [11.26, 5.83, 8.82], "Te95": [3.37, 2.03, 3.28], "Te96": [0.31, 8.09, 4.4], "Te97": [7.46, 4.74, 7.73], "Te98": [5.14, 4.82, 2.17], "Te99": [10.5, 10.14, 9.27], "Te100": [1.91, 2.93, 9.31], "Te101": [4.96, 10.93, 1.55], "As102": [10.74, 3.15, 3.32]}}, "gap_in_hse06_ev": 3.88, "gap_in_r2scan_ev": 3.06, "levels": [{"charges": "+1/0", "above_valence_edge_in_hse06_ev": 2.77, "below_conduction_edge_in_hse06_ev": 1.1, "above_valence_edge_in_r2scan_ev": 2.19}, {"charges": "0/−1", "above_valence_edge_in_hse06_ev": 1.13, "below_conduction_edge_in_hse06_ev": 2.75, "above_valence_edge_in_r2scan_ev": 0.68}, {"charges": "+1/−1", "above_valence_edge_in_hse06_ev": 1.95, "below_conduction_edge_in_hse06_ev": 1.92, "above_valence_edge_in_r2scan_ev": 1.43}], "vertical_levels": [{"from_charge": "0", "to_charge": "+1", "above_valence_edge_in_hse06_ev": -0.12, "below_conduction_edge_in_hse06_ev": 4.0, "notes_on_hse06": ["Here it lies within the valence band."]}, {"from_charge": "0", "to_charge": "−1", "above_valence_edge_in_hse06_ev": 2.63, "below_conduction_edge_in_hse06_ev": 1.24}, {"from_charge": "−1", "to_charge": "0", "above_valence_edge_in_hse06_ev": 0.0, "below_conduction_edge_in_hse06_ev": 3.87}], "u_by_charge_in_hse06_ev": {"0": -1.64}, "states_in_hse06": [{"charge": "+1", "unpaired_electrons": 0, "lowest_of_the_charges_tried_at_fermi_levels": "below 1.95 eV", "formation_energy_in_r2scan_ev": -1.8, "correction_included_in_hse06_ev": -0.03, "bonds_of_the_added_As": "O at 1.66, O at 1.66, O at 1.68, O at 1.74 Å", "unpaired_electrons_tried_in_either_method": [0], "starts": {"HSE06": 1, "r²SCAN": 8}, "largest_force_ev_per_angstrom": 0.021, "relaxed_positions_of_atoms_that_moved_over_0.15_angstrom": {"O1": [0.42, 10.58, 10.81], "O2": [9.8, 9.34, 10.98], "O3": [12.2, 6.24, 7.25], "O4": [8.91, 9.5, 8.16], "O6": [6.08, -0.21, 7.47], "O7": [4.17, 9.52, 8.71], "O9": [9.07, 0.44, 2.92], "O11": [9.54, 11.58, 9.81], "O12": [6.45, 7.55, 6.05], "O13": [-0.4, 11.47, 5.42], "O15": [1.82, 6.39, 9.27], "O16": [11.09, 7.48, 4.11], "O17": [10.74, 2.01, 6.55], "O19": [6.97, 5.05, 2.99], "O20": [1.53, 0.87, 4.14], "O22": [7.82, 9.63, 5.82], "O23": [4.51, 0.7, 3.73], "O24": [3.24, 0.04, 6.23], "O25": [2.41, 8.75, 4.23], "O26": [6.7, 4.58, 5.74], "O27": [0.59, 3.51, 6.96], "O30": [5.85, 5.69, 7.85], "O32": [1.1, 1.2, 9.63], "O33": [3.86, 7.37, 7.13], "O34": [8.55, 7.67, 4.17], "O35": [7.4, 4.95, 9.71], "O36": [7.94, 8.58, 1.67], "O39": [0.48, 7.76, 2.69], "O40": [2.37, 9.05, 1.23], "O41": [3.22, 2.33, 10.64], "O42": [5.6, 3.93, 11.84], "O43": [0.97, 6.59, 5.21], "O45": [0.59, 10.41, 2.8], "O46": [10.22, 9.61, 2.52], "O47": [5.19, 10.17, 5.35], "O48": [10.55, 9.52, 5.95], "O49": [1.76, 10.54, 8.27], "O50": [10.77, 4.19, 8.14], "O51": [2.93, 5.23, 11.48], "O52": [7.01, 0.7, 9.88], "O53": [2.33, 4.26, 2.61], "O54": [10.84, 2.73, 1.36], "O55": [11.69, 2.89, 3.96], "O56": [1.44, 8.21, 7.38], "O57": [4.8, 7.49, 4.29], "O59": [9.97, 6.99, 8.6], "O60": [10.44, 5.0, -0.55], "O61": [3.62, 4.37, 8.94], "O62": [9.05, 2.57, 10.01], "O63": [8.27, 2.75, 4.34], "O64": [11.08, 11.4, 7.76], "O65": [2.95, 2.16, 7.8], "O67": [12.22, 4.98, 2.24], "O68": [0.62, 3.48, 0.3], "Te69": [6.47, 8.91, 4.58], "Te71": [9.73, 7.71, 2.74], "Te72": [0.54, 9.23, 1.3], "Te74": [8.13, 4.58, 4.41], "Te76": [3.01, 9.36, 7.18], "Te77": [1.95, -0.44, 10.04], "Te78": [1.25, 4.99, 1.34], "Te79": [3.54, 5.99, 9.9], "Te80": [5.81, 10.63, 9.17], "Te81": [5.32, 0.41, 5.77], "Te82": [9.13, 8.45, 6.49], "Te84": [7.21, 7.62, 0.26], "Te85": [10.53, 11.64, 6.01], "Te86": [1.45, 6.3, 7.15], "Te87": [12.04, 1.83, 0.15], "Te88": [11.37, 3.74, 6.31], "Te89": [5.03, 6.27, 6.12], "Te90": [8.49, 4.39, 11.15], "Te91": [3.44, 7.98, 2.91], "Te93": [-0.12, 12.11, 3.4], "Te94": [11.24, 5.8, 9.09], "Te96": [0.3, 8.22, 4.54], "Te99": [10.43, 10.01, 9.2], "Te100": [2.1, 3.01, 9.24], "As102": [11.13, 3.8, 2.7]}}, {"charge": "0", "unpaired_electrons": 1, "carriers": "on or beside the defect", "formation_energy_in_r2scan_ev": 0.38, "bonds_of_the_added_As": "O at 1.71, O at 1.73, O at 1.89, O at 1.94 Å", "atoms_with_most_spin": [{"atom": "As102", "spin": 0.41}, {"atom": "O55", "spin": 0.19, "from_the_added_atom_angstrom": 1.9, "bonds": "As at 1.89, Te at 1.91 Å"}, {"atom": "O54", "spin": 0.15, "from_the_added_atom_angstrom": 1.9, "bonds": "Te at 1.88, As at 1.94 Å"}], "unpaired_electrons_tried_in_either_method": [1], "starts": {"HSE06": 1, "r²SCAN": 18}, "largest_force_ev_per_angstrom": 0.044, "relaxed_positions_of_atoms_that_moved_over_0.15_angstrom": {"O27": [0.01, 3.28, 7.39], "O54": [10.7, 2.75, 1.4], "O55": [10.76, 4.02, 5.01], "O67": [12.49, 3.95, 2.99], "Te88": [10.9, 2.89, 6.54], "As102": [10.86, 3.47, 3.19]}}, {"charge": "−1", "unpaired_electrons": 0, "carriers": "on or beside the defect", "lowest_of_the_charges_tried_at_fermi_levels": "above 1.95 eV", "formation_energy_in_r2scan_ev": 1.06, "correction_included_in_hse06_ev": 0.14, "bonds_of_the_added_As": "O at 1.76, O at 1.81, O at 1.95, O at 2.24 Å", "other_minima": [{"uncorrected_energy_over_this_in_hse06_ev": 0.18, "unpaired_electrons": 0}], "unpaired_electrons_tried_in_either_method": [0, 2], "starts": {"HSE06": 2, "r²SCAN": 21}, "largest_force_ev_per_angstrom": 0.045, "relaxed_positions_of_atoms_that_moved_over_0.15_angstrom": {"O8": [0.57, 1.3, 1.94], "O33": [3.65, 7.38, 7.56], "O67": [12.41, 4.0, 2.96], "Te74": [8.18, 4.66, 4.14], "As102": [10.85, 3.26, 3.3]}}]}